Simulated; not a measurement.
{"formula": "Na2NiRhF8", "space_group": "Cmmm", "property": "electric field gradients and quadrupole couplings", "method": {"name": "r²SCAN+U (U = 2.4 eV on Ni)", "program": "our DFT code", "known_error": "In our tests on 74 crystals, none a known magnet or with a U, 83 quadrupole couplings lay typically 10% from the measured ones, but small ones can be far off, and in four salts with nearly degenerate d orbitals Fe's Mössbauer splittings were mostly 1.6 to 3 times too large."}, "notes": ["The gradients are for atoms at rest. Vzz is the tensor's principal value of largest size. A coupling is the size of eQVzz/h, for the isotope's tabulated quadrupole moment Q (Stone, IAEA, INDC(NDS)-0833, 2021). A site's number counts its element's sites in the structure's order.", "The gradient at Ni is less sure than the known error says. In our repeats of gradients over 0.3 × 10²¹ V/m² that passed our other checks, our DFT code's and VASP's sizes differed by over a quarter at 17 of 48 sites of Ni and 12 of 44 of Ir, against 4% of all others.", "The gradients are those of the magnetic state, whose order, uneven filling of the orbitals or slight distortion can give a site a gradient or an asymmetry that the structure's symmetry forbids. Where it makes a site's atoms differ, the largest is given. An NQR line leaves out the hyperfine field of that order, which would split it.", "The remaining notes are on the crystal's structure and ground state.", "r²SCAN+U can choose the wrong magnetic order, or give one to a crystal that really has none."], "caution": "The crystal's structure or ground state is in some doubt; see the notes after the results.", "structure": {"cell": {"a": 6.859, "b": 7.176, "c": 6.385}, "sites": [["Na", "4k", 0, 0, 0.2383], ["Ni", "2b", 0.5, 0, 0], ["Rh", "2c", 0.5, 0, 0.5], ["F", "4g", 0.225, 0, 0], ["F", "4h", 0.2242, 0, 0.5], ["F", "8n", 0, 0.3231, 0.2704]], "relaxed_in": "r²SCAN+U (U = 2.4 eV on Ni)", "starting_structure": "a calculated one from the Alexandria database"}, "values": {"sites": {"Na": {"Vzz_1e21_V_per_m2": 0.94, "asymmetry": 0.78, "Vzz_axis": "along b (towards a neighbouring F)", "isotope": "23Na", "quadrupole_coupling_size_MHz": 2.37, "highest_NQR_line_MHz": 1.3}, "Ni": {"Vzz_1e21_V_per_m2": -14.1, "asymmetry": 0.07, "isotope": "61Ni", "quadrupole_coupling_size_MHz": 55.4, "highest_NQR_line_MHz": 27.7}, "Rh": {"Vzz_1e21_V_per_m2": -19.8, "asymmetry": 0.35}, "F1": {"Vzz_1e21_V_per_m2": 8.61, "asymmetry": 0.02}, "F2": {"Vzz_1e21_V_per_m2": 16.0, "asymmetry": 0.49}, "F3": {"Vzz_1e21_V_per_m2": 16.1, "asymmetry": 0.35}}}, "ground_state": {"method": "r²SCAN+U", "program": "our DFT code", "energy_above_hull_meV_per_atom": 66, "magnetic_order": "antiferromagnetic", "kind_of_order_is_decided_in_this_method": false}, "notes_on_the_results": {"notes": ["The remaining notes are on the crystal's structure and ground state.", "The magnetic order is undecided, since the lowest states are too close to rank with confidence.", "The electrons with a U may settle in several states, and this is the lowest that a search found in this cell.", "The crystal has moments on Rh, which has no U, and in our tests on such compounds so narrow a gap in r²SCAN+U was typically a seventh of HSE06's.", "The ground state leaves out spin–orbit coupling, which is strong on Rh, and can change or remove the moments, and with them the order and any gap."]}, "run_times": {"this_property": ["Our DFT code, r²SCAN+U single point with electric field gradients (24 atoms, 128 k-points, spin-polarised): 37 s on 16 vCPUs (Intel Xeon)."]}}